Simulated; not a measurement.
{"material": "amorphous La₀.₈Mg₀.₂O₁.₄ on 4H-SiC", "family": "amorphous insulators on GaN and silicon carbide", "design": {"channel": "4H-SiC", "host": "La", "guest": "Mg", "share": 0.2, "nitrogen": 0}, "what": "one periodic stack of amorphous La₀.₈Mg₀.₂O₁.₄ and 4H-SiC(0001), with two interfaces", "formula": "La28Mg7C120H24O61Si120", "method": "Quenched from the melt with the learned potential PET-MAD, and partly relaxed in r²SCAN with the channel's inner planes held. The barriers use this stack's line-up, HSE06 edges for the channel, and dielectric-dependent PBE0 edges for the vibrating glass. The channel is two mirrored halves, whose backs are capped with hydrogen and face each other across a gap.", "check_against_measurements": {"summary": "Barriers for holes were compared with 18 photoemission values from three groups, mostly of simple oxides on GaN. A change of insulator within one group's values was 0.63 eV off, against 1.03 eV for predicting no change, but among the metal oxides alone it was hardly better than predicting no change. Barriers for electrons failed the same check (1.6 eV off, no better than no change), and oxynitrides, the interface's own dipole and the other properties are unchecked.", "properties": {"barrier for holes": {"bar": "missed, with an error in a change of 0.63 eV, where 0.5 was allowed and predicting no change gives 1.03", "least_change_taken_as_resolved": "0.65 eV"}}, "failed": {"barrier for electrons": "an error in a change of 1.63 eV, against a bar of 0.50 and 1.60 for predicting no change"}}, "known_limit": "Against 12 measured cases on GaN and SiC, ten of this method's conduction edges were within about 0.8 eV, as often high as low. MgO's was about 3 eV too low, and that of an oxide of Al and Ti 1.5 eV too high. So a change in the barrier for electrons between insulators was no better than predicting none.", "caveats": ["By our own rule, a cell is partly crystallised if its cations' strongest Bragg peak is over half a perfect crystal's. Glassy ones have 0.15 to 0.4 of it, and some lie between.", "The hybrid's gaps of these glasses can miss those of real films by about 2 eV either way. Silica's is 9.9 eV against a measured 8.9 (Afanas'ev and Stesmans, 2000), and MgO's barriers on GaN are 2.3 eV for holes and 0.1 for electrons, against a measured 1.2 and 2.8 (Supardan and colleagues, 2019)."], "quench_ps": 13.8, "partly_crystallised": false, "strongest_bragg_peak_of_the_cations": 0.458, "barriers_ev": {"electrons": -0.851, "holes": 2.907}, "r2scan_gap_at_one_k_point_ev": 1.146, "largest_force_left_ev_angstrom": 0.205, "structure_from_learned_potential": {"lattice_angstrom": [[9.228, 5.328, 0.0], [-9.228, 5.328, 0.0], [0.0, 0.0, 45.956]], "sites_fractional": [["Si", 0.0032, 0.5038, 0.598], ["Si", 0.1715, 0.8405, 0.5952], ["Si", 0.0001, 0.9973, 0.5951], ["Si", 0.163, 0.3308, 0.5967], ["Si", 0.3359, 0.673, 0.5975], ["Si", 0.3305, 0.1694, 0.5957], ["Si", 0.4955, 0.4984, 0.5969], ["Si", 0.6702, 0.8318, 0.5957], ["Si", 0.4992, 0.0058, 0.5959], ["Si", 0.6661, 0.3355, 0.5981], ["Si", 0.8408, 0.6698, 0.595], ["Si", 0.8311, 0.1638, 0.5973], ["C", 0.1686, 0.6694, 0.5833], ["C", 0.3356, 0.0054, 0.5815], ["C", 0.1643, 0.1675, 0.582], ["C", 0.3308, 0.5016, 0.5837], ["C", 0.503, 0.8372, 0.5835], ["C", 0.5005, 0.3354, 0.5832], ["C", 0.667, 0.6639, 0.583], ["C", 0.8333, 0.9999, 0.5825], ["C", 0.668, 0.1699, 0.5833], ["C", 0.8349, 0.4994, 0.5833], ["C", 0.0031, 0.8347, 0.581], ["C", 0.9978, 0.3335, 0.5839], ["Si", 0.1668, 0.6666, 0.5419], ["Si", 0.3338, 0.0011, 0.5411], ["Si", 0.1662, 0.1669, 0.5413], ["Si", 0.3326, 0.5002, 0.542], ["Si", 0.5003, 0.834, 0.5419], ["Si", 0.5005, 0.3339, 0.5419], ["Si", 0.6664, 0.6658, 0.5416], ["Si", 0.8331, 0.0002, 0.5415], ["Si", 0.667, 0.1675, 0.5419], ["Si", 0.8336, 0.4993, 0.5419], ["Si", 0.0006, 0.8335, 0.5408], ["Si", 0.9993, 0.3333, 0.5421], ["C", 0.1667, 0.5, 0.5279], ["C", 0.3333, 0.8333, 0.5279], ["C", 0.1667, 1.0, 0.5279], ["C", 0.3333, 0.3333, 0.5279], ["C", 0.5, 0.6667, 0.5279], ["C", 0.5, 0.1667, 0.5279], ["C", 0.6667, 0.5, 0.5279], ["C", 0.8333, 0.8333, 0.5279], ["C", 0.6667, 1.0, 0.5279], ["C", 0.8333, 0.3333, 0.5279], ["C", 0.0, 0.6667, 0.5279], ["C", 0.0, 0.1667, 0.5279], ["Si", 0.1667, 0.5, 0.4867], ["Si", 0.3333, 0.8333, 0.4867], ["Si", 0.1667, 1.0, 0.4867], ["Si", 0.3333, 0.3333, 0.4867], ["Si", 0.5, 0.6667, 0.4867], ["Si", 0.5, 0.1667, 0.4867], ["Si", 0.6667, 0.5, 0.4867], ["Si", 0.8333, 0.8333, 0.4867], ["Si", 0.6667, 1.0, 0.4867], ["Si", 0.8333, 0.3333, 0.4867], ["Si", 0.0, 0.6667, 0.4867], ["Si", 0.0, 0.1667, 0.4867], ["C", 0.1667, 0.6667, 0.473], ["C", 0.3333, 0.0, 0.473], ["C", 0.1667, 0.1667, 0.473], ["C", 0.3333, 0.5, 0.473], ["C", 0.5, 0.8333, 0.473], ["C", 0.5, 0.3333, 0.473], ["C", 0.6667, 0.6667, 0.473], ["C", 0.8333, 0.0, 0.473], ["C", 0.6667, 0.1667, 0.473], ["C", 0.8333, 0.5, 0.473], ["C", 0.0, 0.8333, 0.473], ["C", 0.0, 0.3333, 0.473], ["Si", 0.1667, 0.6667, 0.4319], ["Si", 0.3333, 0.0, 0.4319], ["Si", 0.1667, 0.1667, 0.4319], ["Si", 0.3333, 0.5, 0.4319], ["Si", 0.5, 0.8333, 0.4319], ["Si", 0.5, 0.3333, 0.4319], ["Si", 0.6667, 0.6667, 0.4319], ["Si", 0.8333, 0.0, 0.4319], ["Si", 0.6667, 0.1667, 0.4319], ["Si", 0.8333, 0.5, 0.4319], ["Si", 0.0, 0.8333, 0.4319], ["Si", 0.0, 0.3333, 0.4319], ["C", 1.0, 0.5, 0.4184], ["C", 0.1667, 0.8333, 0.4184], ["C", 0.0, 0.0, 0.4184], ["C", 0.1667, 0.3333, 0.4184], ["C", 0.3333, 0.6667, 0.4184], ["C", 0.3333, 0.1667, 0.4184], ["C", 0.5, 0.5, 0.4184], ["C", 0.6667, 0.8333, 0.4184], ["C", 0.5, 1.0, 0.4184], ["C", 0.6667, 0.3333, 0.4184], ["C", 0.8333, 0.6667, 0.4184], ["C", 0.8333, 0.1667, 0.4184], ["Si", 1.0, 0.5, 0.3772], ["Si", 0.1667, 0.8333, 0.3772], ["Si", 0.0, 0.0, 0.3772], ["Si", 0.1667, 0.3333, 0.3772], ["Si", 0.3333, 0.6667, 0.3772], ["Si", 0.3333, 0.1667, 0.3772], ["Si", 0.5, 0.5, 0.3772], ["Si", 0.6667, 0.8333, 0.3772], ["Si", 0.5, 1.0, 0.3772], ["Si", 0.6667, 0.3333, 0.3772], ["Si", 0.8333, 0.6667, 0.3772], ["Si", 0.8333, 0.1667, 0.3772], ["C", 0.1667, 0.6667, 0.3634], ["C", 0.3333, 0.0, 0.3634], ["C", 0.1667, 0.1667, 0.3634], ["C", 0.3333, 0.5, 0.3634], ["C", 0.5, 0.8333, 0.3634], ["C", 0.5, 0.3333, 0.3634], ["C", 0.6667, 0.6667, 0.3634], ["C", 0.8333, 0.0, 0.3634], ["C", 0.6667, 0.1667, 0.3634], ["C", 0.8333, 0.5, 0.3634], ["C", 0.0, 0.8333, 0.3634], ["C", 0.0, 0.3333, 0.3634], ["H", 0.1667, 0.6667, 0.3402], ["H", 0.3333, 0.0, 0.3402], ["H", 0.1667, 0.1667, 0.3402], ["H", 0.3333, 0.5, 0.3402], ["H", 0.5, 0.8333, 0.3402], ["H", 0.5, 0.3333, 0.3402], ["H", 0.6667, 0.6667, 0.3402], ["H", 0.8333, 0.0, 0.3402], ["H", 0.6667, 0.1667, 0.3402], ["H", 0.8333, 0.5, 0.3402], ["H", 0.0, 0.8333, 0.3402], ["H", 0.0, 0.3333, 0.3402], ["Si", 0.9876, 0.4941, 0.9999], ["Si", 0.1674, 0.839, 0.9989], ["Si", 0.0013, 0.0051, 0.0013], ["Si", 0.1681, 0.3445, 0.9991], ["Si", 0.3338, 0.6693, 0.9995], ["Si", 0.3321, 0.1719, 0.0011], ["Si", 0.5038, 0.5006, 0.9986], ["Si", 0.6696, 0.8364, 0.9973], ["Si", 0.5004, 0.0004, 0.999], ["Si", 0.6598, 0.3253, 0.0008], ["Si", 0.8335, 0.6677, 0.9987], ["Si", 0.8363, 0.169, 0.0003], ["C", 0.1626, 0.6667, 0.012], ["C", 0.3343, 0.0031, 0.0131], ["C", 0.1662, 0.1732, 0.014], ["C", 0.3378, 0.5048, 0.0131], ["C", 0.502, 0.8349, 0.0125], ["C", 0.4991, 0.3347, 0.0142], ["C", 0.6684, 0.6701, 0.0122], ["C", 0.8323, 0.9998, 0.0135], ["C", 0.6665, 0.1639, 0.0141], ["C", 0.826, 0.4987, 0.0137], ["C", 0.9998, 0.835, 0.0131], ["C", 0.9999, 0.3363, 0.0141], ["Si", 0.1658, 0.6665, 0.054], ["Si", 0.3336, 0.0003, 0.0545], ["Si", 0.1666, 0.1682, 0.0549], ["Si", 0.3343, 0.5008, 0.0543], ["Si", 0.5009, 0.8337, 0.0541], ["Si", 0.4999, 0.3339, 0.055], ["Si", 0.667, 0.6675, 0.054], ["Si", 0.8325, 0.9994, 0.0546], ["Si", 0.6665, 0.1659, 0.0548], ["Si", 0.8319, 0.4999, 0.0547], ["Si", 0.9998, 0.8332, 0.0545], ["Si", 0.0002, 0.3339, 0.0548], ["C", 0.1667, 0.5, 0.0684], ["C", 0.3333, 0.8333, 0.0684], ["C", 0.1667, 1.0, 0.0684], ["C", 0.3333, 0.3333, 0.0684], ["C", 0.5, 0.6667, 0.0684], ["C", 0.5, 0.1667, 0.0684], ["C", 0.6667, 0.5, 0.0684], ["C", 0.8333, 0.8333, 0.0684], ["C", 0.6667, 1.0, 0.0684], ["C", 0.8333, 0.3333, 0.0684], ["C", 0.0, 0.6667, 0.0684], ["C", 0.0, 0.1667, 0.0684], ["Si", 0.1667, 0.5, 0.1096], ["Si", 0.3333, 0.8333, 0.1096], ["Si", 0.1667, 1.0, 0.1096], ["Si", 0.3333, 0.3333, 0.1096], ["Si", 0.5, 0.6667, 0.1096], ["Si", 0.5, 0.1667, 0.1096], ["Si", 0.6667, 0.5, 0.1096], ["Si", 0.8333, 0.8333, 0.1096], ["Si", 0.6667, 1.0, 0.1096], ["Si", 0.8333, 0.3333, 0.1096], ["Si", 0.0, 0.6667, 0.1096], ["Si", 0.0, 0.1667, 0.1096], ["C", 0.1667, 0.6667, 0.1233], ["C", 0.3333, 0.0, 0.1233], ["C", 0.1667, 0.1667, 0.1233], ["C", 0.3333, 0.5, 0.1233], ["C", 0.5, 0.8333, 0.1233], ["C", 0.5, 0.3333, 0.1233], ["C", 0.6667, 0.6667, 0.1233], ["C", 0.8333, 0.0, 0.1233], ["C", 0.6667, 0.1667, 0.1233], ["C", 0.8333, 0.5, 0.1233], ["C", 0.0, 0.8333, 0.1233], ["C", 0.0, 0.3333, 0.1233], ["Si", 0.1667, 0.6667, 0.1644], ["Si", 0.3333, 0.0, 0.1644], ["Si", 0.1667, 0.1667, 0.1644], ["Si", 0.3333, 0.5, 0.1644], ["Si", 0.5, 0.8333, 0.1644], ["Si", 0.5, 0.3333, 0.1644], ["Si", 0.6667, 0.6667, 0.1644], ["Si", 0.8333, 0.0, 0.1644], ["Si", 0.6667, 0.1667, 0.1644], ["Si", 0.8333, 0.5, 0.1644], ["Si", 0.0, 0.8333, 0.1644], ["Si", 0.0, 0.3333, 0.1644], ["C", 1.0, 0.5, 0.1779], ["C", 0.1667, 0.8333, 0.1779], ["C", 0.0, 0.0, 0.1779], ["C", 0.1667, 0.3333, 0.1779], ["C", 0.3333, 0.6667, 0.1779], ["C", 0.3333, 0.1667, 0.1779], ["C", 0.5, 0.5, 0.1779], ["C", 0.6667, 0.8333, 0.1779], ["C", 0.5, 1.0, 0.1779], ["C", 0.6667, 0.3333, 0.1779], ["C", 0.8333, 0.6667, 0.1779], ["C", 0.8333, 0.1667, 0.1779], ["Si", 1.0, 0.5, 0.2192], ["Si", 0.1667, 0.8333, 0.2192], ["Si", 0.0, 0.0, 0.2192], ["Si", 0.1667, 0.3333, 0.2192], ["Si", 0.3333, 0.6667, 0.2192], ["Si", 0.3333, 0.1667, 0.2192], ["Si", 0.5, 0.5, 0.2192], ["Si", 0.6667, 0.8333, 0.2192], ["Si", 0.5, 1.0, 0.2192], ["Si", 0.6667, 0.3333, 0.2192], ["Si", 0.8333, 0.6667, 0.2192], ["Si", 0.8333, 0.1667, 0.2192], ["C", 0.1667, 0.6667, 0.2329], ["C", 0.3333, 0.0, 0.2329], ["C", 0.1667, 0.1667, 0.2329], ["C", 0.3333, 0.5, 0.2329], ["C", 0.5, 0.8333, 0.2329], ["C", 0.5, 0.3333, 0.2329], ["C", 0.6667, 0.6667, 0.2329], ["C", 0.8333, 0.0, 0.2329], ["C", 0.6667, 0.1667, 0.2329], ["C", 0.8333, 0.5, 0.2329], ["C", 0.0, 0.8333, 0.2329], ["C", 0.0, 0.3333, 0.2329], ["H", 0.1667, 0.6667, 0.2562], ["H", 0.3333, 0.0, 0.2562], ["H", 0.1667, 0.1667, 0.2562], ["H", 0.3333, 0.5, 0.2562], ["H", 0.5, 0.8333, 0.2562], ["H", 0.5, 0.3333, 0.2562], ["H", 0.6667, 0.6667, 0.2562], ["H", 0.8333, 0.0, 0.2562], ["H", 0.6667, 0.1667, 0.2562], ["H", 0.8333, 0.5, 0.2562], ["H", 0.0, 0.8333, 0.2562], ["H", 0.0, 0.3333, 0.2562], ["O", 0.4492, 0.4836, 0.7849], ["O", 0.1734, 0.3598, 0.9638], ["O", 0.8601, 0.6795, 0.6304], ["La", 0.2902, 0.9201, 0.8015], ["O", 0.5404, 0.717, 0.6917], ["O", 0.5518, 0.859, 0.8944], ["O", 0.8659, 0.3155, 0.8442], ["La", 0.5987, 0.9269, 0.6621], ["O", 0.1544, 0.3236, 0.6328], ["Mg", 0.5356, 0.5116, 0.8624], ["O", 0.5766, 0.1884, 0.9002], ["O", 0.1664, 0.6062, 0.8414], ["Mg", 0.7203, 0.4417, 0.7181], ["La", 0.1614, 0.0056, 0.7304], ["O", 0.5169, 0.8953, 0.8206], ["O", 0.3263, 0.0326, 0.8481], ["O", 0.1735, 0.1116, 0.9116], ["O", 0.1712, 0.8499, 0.9631], ["O", 0.9442, 0.4903, 0.8984], ["O", 0.8378, 0.6696, 0.9623], ["O", 0.3454, 0.6854, 0.6335], ["O", 0.9962, 0.9854, 0.6301], ["O", 0.8234, 0.1513, 0.6335], ["O", 0.7168, 0.4364, 0.7583], ["La", 0.3515, 0.0471, 0.9314], ["Mg", 0.9651, 0.0001, 0.789], ["O", 0.0085, 0.0161, 0.9655], ["O", 0.2739, 0.8787, 0.6953], ["O", 0.4873, 0.1849, 0.7998], ["O", 0.6778, 0.8401, 0.9604], ["O", 0.2626, 0.5913, 0.8994], ["La", 0.6065, 0.2105, 0.8493], ["La", 0.7651, 0.8845, 0.7266], ["O", 0.4965, 0.0162, 0.6317], ["O", 0.7702, 0.8383, 0.7793], ["O", 0.6645, 0.3355, 0.6342], ["Mg", 0.1628, 0.1935, 0.9484], ["La", 0.7097, 0.5884, 0.7948], ["Mg", 0.654, 0.9384, 0.7874], ["La", 0.4757, 0.6383, 0.9301], ["O", 0.8635, 0.0352, 0.8997], ["Mg", 0.9182, 0.2347, 0.812], ["O", 0.1808, 0.8409, 0.8983], ["O", 0.0721, 0.3884, 0.7878], ["La", 0.3239, 0.2663, 0.8065], ["O", 0.7838, 0.1492, 0.7788], ["O", 0.3341, 0.6737, 0.9638], ["O", 0.9558, 0.4795, 0.9648], ["La", 0.9078, 0.6091, 0.8598], ["O", 0.3236, 0.1796, 0.9655], ["O", 0.4976, 0.9962, 0.963], ["O", 0.1611, 0.0335, 0.7864], ["O", 0.8273, 0.5473, 0.6862], ["La", 0.0823, 0.4025, 0.8738], ["O", 0.484, 0.4981, 0.6331], ["La", 0.5942, 0.1728, 0.7566], ["O", 0.9934, 0.0824, 0.7469], ["Mg", 0.0705, 0.5646, 0.8013], ["La", 0.2886, 0.5043, 0.6642], ["O", 0.0863, 0.4181, 0.6978], ["O", 0.9526, 0.654, 0.8097], ["O", 0.3513, 0.9788, 0.7521], ["O", 0.9101, 0.8231, 0.8714], ["O", 0.009, 0.5104, 0.6341], ["La", 0.3409, 0.8112, 0.8717], ["La", 0.6825, 0.6279, 0.661], ["La", 0.6968, 0.0734, 0.929], ["O", 0.6015, 0.6753, 0.8352], ["La", 0.8947, 0.8672, 0.9294], ["La", 0.8401, 0.3342, 0.6661], ["La", 0.1281, 0.6399, 0.9366], ["La", 0.7376, 0.8986, 0.8589], ["O", 0.6773, 0.8214, 0.6317], ["O", 0.1845, 0.8579, 0.6301], ["O", 0.638, 0.2963, 0.9657], ["La", 0.9906, 0.2883, 0.7428], ["O", 0.9544, 0.877, 0.6972], ["O", 0.5198, 0.5003, 0.963], ["O", 0.6253, 0.2465, 0.7035], ["O", 0.6564, 0.4436, 0.8426], ["O", 0.5732, 0.912, 0.7477], ["La", 0.027, 0.1149, 0.6675], ["La", 0.1237, 0.0344, 0.8671], ["O", 0.3217, 0.1756, 0.6307], ["O", 0.2505, 0.6991, 0.7788], ["La", 0.4147, 0.1311, 0.6678], ["O", 0.2454, 0.1734, 0.6949], ["La", 0.3471, 0.7755, 0.7326], ["O", 0.8424, 0.1683, 0.9653], ["O", 0.963, 0.0863, 0.8272], ["La", 0.7163, 0.4549, 0.9319], ["O", 0.8075, 0.0751, 0.6949], ["La", 0.381, 0.6173, 0.8134], ["O", 0.629, 0.5802, 0.9004], ["O", 0.3228, 0.4012, 0.8475], ["La", 0.0566, 0.7372, 0.6668]]}, "structure_after_r2scan": {"lattice_angstrom": [[9.228, 5.328, 0.0], [-9.228, 5.328, 0.0], [0.0, 0.0, 45.956]], "sites_fractional": [["Si", 0.0025, 0.5025, 0.5977], ["Si", 0.1716, 0.8403, 0.596], ["Si", 0.9988, 0.9966, 0.5955], ["Si", 0.1623, 0.3294, 0.5966], ["Si", 0.3348, 0.6716, 0.5969], ["Si", 0.3298, 0.1684, 0.5959], ["Si", 0.4942, 0.4962, 0.5965], ["Si", 0.669, 0.8297, 0.5956], ["Si", 0.5008, 0.0021, 0.5958], ["Si", 0.6655, 0.3332, 0.598], ["Si", 0.8405, 0.6686, 0.595], ["Si", 0.8309, 0.162, 0.5972], ["C", 0.1676, 0.6691, 0.5834], ["C", 0.3362, 0.0041, 0.5822], ["C", 0.1638, 0.1659, 0.5822], ["C", 0.3299, 0.5001, 0.5835], ["C", 0.5025, 0.8345, 0.5831], ["C", 0.4997, 0.3335, 0.5832], ["C", 0.6667, 0.6624, 0.5831], ["C", 0.8325, 0.9982, 0.5825], ["C", 0.6678, 0.1681, 0.5833], ["C", 0.8343, 0.4983, 0.5834], ["C", 0.0031, 0.8344, 0.5816], ["C", 0.9975, 0.3324, 0.5839], ["Si", 0.1665, 0.6668, 0.5419], ["Si", 0.3339, 0.0009, 0.5414], ["Si", 0.166, 0.1665, 0.5414], ["Si", 0.3323, 0.4998, 0.5419], ["Si", 0.5004, 0.8335, 0.5417], ["Si", 0.5003, 0.3333, 0.5418], ["Si", 0.6665, 0.6654, 0.5416], ["Si", 0.833, 0.9999, 0.5415], ["Si", 0.667, 0.1672, 0.5419], ["Si", 0.8334, 0.4991, 0.5419], ["Si", 0.0008, 0.8336, 0.5411], ["Si", 0.9992, 0.3331, 0.5421], ["C", 0.1667, 0.5, 0.5279], ["C", 0.3333, 0.8333, 0.5279], ["C", 0.1667, 1.0, 0.5279], ["C", 0.3333, 0.3333, 0.5279], ["C", 0.5, 0.6667, 0.5279], ["C", 0.5, 0.1667, 0.5279], ["C", 0.6667, 0.5, 0.5279], ["C", 0.8333, 0.8333, 0.5279], ["C", 0.6667, 1.0, 0.5279], ["C", 0.8333, 0.3333, 0.5279], ["C", 0.0, 0.6667, 0.5279], ["C", 0.0, 0.1667, 0.5279], ["Si", 0.1667, 0.5, 0.4867], ["Si", 0.3333, 0.8333, 0.4867], ["Si", 0.1667, 1.0, 0.4867], ["Si", 0.3333, 0.3333, 0.4867], ["Si", 0.5, 0.6667, 0.4867], ["Si", 0.5, 0.1667, 0.4867], ["Si", 0.6667, 0.5, 0.4867], ["Si", 0.8333, 0.8333, 0.4867], ["Si", 0.6667, 1.0, 0.4867], ["Si", 0.8333, 0.3333, 0.4867], ["Si", 0.0, 0.6667, 0.4867], ["Si", 0.0, 0.1667, 0.4867], ["C", 0.1667, 0.6667, 0.473], ["C", 0.3333, 0.0, 0.473], ["C", 0.1667, 0.1667, 0.473], ["C", 0.3333, 0.5, 0.473], ["C", 0.5, 0.8333, 0.473], ["C", 0.5, 0.3333, 0.473], ["C", 0.6667, 0.6667, 0.473], ["C", 0.8333, 0.0, 0.473], ["C", 0.6667, 0.1667, 0.473], ["C", 0.8333, 0.5, 0.473], ["C", 0.0, 0.8333, 0.473], ["C", 0.0, 0.3333, 0.473], ["Si", 0.1667, 0.6667, 0.4319], ["Si", 0.3333, 0.0, 0.4319], ["Si", 0.1667, 0.1667, 0.4319], ["Si", 0.3333, 0.5, 0.4319], ["Si", 0.5, 0.8333, 0.4319], ["Si", 0.5, 0.3333, 0.4319], ["Si", 0.6667, 0.6667, 0.4319], ["Si", 0.8333, 0.0, 0.4319], ["Si", 0.6667, 0.1667, 0.4319], ["Si", 0.8333, 0.5, 0.4319], ["Si", 0.0, 0.8333, 0.4319], ["Si", 0.0, 0.3333, 0.4319], ["C", 1.0, 0.5, 0.4184], ["C", 0.1667, 0.8333, 0.4184], ["C", 0.0, 0.0, 0.4184], ["C", 0.1667, 0.3333, 0.4184], ["C", 0.3333, 0.6667, 0.4184], ["C", 0.3333, 0.1667, 0.4184], ["C", 0.5, 0.5, 0.4184], ["C", 0.6667, 0.8333, 0.4184], ["C", 0.5, 1.0, 0.4184], ["C", 0.6667, 0.3333, 0.4184], ["C", 0.8333, 0.6667, 0.4184], ["C", 0.8333, 0.1667, 0.4184], ["Si", 1.0, 0.5, 0.3772], ["Si", 0.1667, 0.8333, 0.3772], ["Si", 0.0, 0.0, 0.3772], ["Si", 0.1667, 0.3333, 0.3772], ["Si", 0.3333, 0.6667, 0.3772], ["Si", 0.3333, 0.1667, 0.3772], ["Si", 0.5, 0.5, 0.3772], ["Si", 0.6667, 0.8333, 0.3772], ["Si", 0.5, 1.0, 0.3772], ["Si", 0.6667, 0.3333, 0.3772], ["Si", 0.8333, 0.6667, 0.3772], ["Si", 0.8333, 0.1667, 0.3772], ["C", 0.1667, 0.6667, 0.3634], ["C", 0.3333, 0.0, 0.3634], ["C", 0.1667, 0.1667, 0.3634], ["C", 0.3333, 0.5, 0.3634], ["C", 0.5, 0.8333, 0.3634], ["C", 0.5, 0.3333, 0.3634], ["C", 0.6667, 0.6667, 0.3634], ["C", 0.8333, 0.0, 0.3634], ["C", 0.6667, 0.1667, 0.3634], ["C", 0.8333, 0.5, 0.3634], ["C", 0.0, 0.8333, 0.3634], ["C", 0.0, 0.3333, 0.3634], ["H", 0.1667, 0.6667, 0.3402], ["H", 0.3333, 0.0, 0.3402], ["H", 0.1667, 0.1667, 0.3402], ["H", 0.3333, 0.5, 0.3402], ["H", 0.5, 0.8333, 0.3402], ["H", 0.5, 0.3333, 0.3402], ["H", 0.6667, 0.6667, 0.3402], ["H", 0.8333, 0.0, 0.3402], ["H", 0.6667, 0.1667, 0.3402], ["H", 0.8333, 0.5, 0.3402], ["H", 0.0, 0.8333, 0.3402], ["H", 0.0, 0.3333, 0.3402], ["Si", 0.99, 0.4946, 1.0], ["Si", 0.1661, 0.8359, 0.9985], ["Si", 0.9997, 0.0036, 0.0006], ["Si", 0.1666, 0.3404, 0.9991], ["Si", 0.3391, 0.6664, 0.9999], ["Si", 0.3313, 0.1682, 0.0014], ["Si", 0.5008, 0.4956, 0.0002], ["Si", 0.6682, 0.8324, 0.9985], ["Si", 0.5022, 0.9973, 0.9995], ["Si", 0.6568, 0.3226, 0.0013], ["Si", 0.8303, 0.664, 0.9991], ["Si", 0.8349, 0.1694, 0.0002], ["C", 0.1656, 0.6655, 0.0113], ["C", 0.3339, 0.9996, 0.0128], ["C", 0.165, 0.1699, 0.0138], ["C", 0.3355, 0.5002, 0.0137], ["C", 0.5023, 0.8327, 0.0134], ["C", 0.4972, 0.3307, 0.015], ["C", 0.6667, 0.6663, 0.013], ["C", 0.8321, 0.9997, 0.0132], ["C", 0.6658, 0.1628, 0.0143], ["C", 0.8261, 0.4964, 0.0134], ["C", 0.9985, 0.833, 0.0124], ["C", 0.9997, 0.3354, 0.0139], ["Si", 0.1665, 0.6664, 0.0539], ["Si", 0.3335, 0.9997, 0.0544], ["Si", 0.1662, 0.1677, 0.0547], ["Si", 0.3337, 0.4998, 0.0546], ["Si", 0.5009, 0.8333, 0.0545], ["Si", 0.4994, 0.333, 0.0553], ["Si", 0.6668, 0.6669, 0.0543], ["Si", 0.8326, 0.9996, 0.0545], ["Si", 0.6663, 0.1656, 0.0549], ["Si", 0.8315, 0.4992, 0.0546], ["Si", 0.9996, 0.8331, 0.0542], ["Si", 0.0001, 0.3337, 0.0547], ["C", 0.1667, 0.5, 0.0684], ["C", 0.3333, 0.8333, 0.0684], ["C", 0.1667, 1.0, 0.0684], ["C", 0.3333, 0.3333, 0.0684], ["C", 0.5, 0.6667, 0.0684], ["C", 0.5, 0.1667, 0.0684], ["C", 0.6667, 0.5, 0.0684], ["C", 0.8333, 0.8333, 0.0684], ["C", 0.6667, 1.0, 0.0684], ["C", 0.8333, 0.3333, 0.0684], ["C", 0.0, 0.6667, 0.0684], ["C", 0.0, 0.1667, 0.0684], ["Si", 0.1667, 0.5, 0.1096], ["Si", 0.3333, 0.8333, 0.1096], ["Si", 0.1667, 1.0, 0.1096], ["Si", 0.3333, 0.3333, 0.1096], ["Si", 0.5, 0.6667, 0.1096], ["Si", 0.5, 0.1667, 0.1096], ["Si", 0.6667, 0.5, 0.1096], ["Si", 0.8333, 0.8333, 0.1096], ["Si", 0.6667, 1.0, 0.1096], ["Si", 0.8333, 0.3333, 0.1096], ["Si", 0.0, 0.6667, 0.1096], ["Si", 0.0, 0.1667, 0.1096], ["C", 0.1667, 0.6667, 0.1233], ["C", 0.3333, 0.0, 0.1233], ["C", 0.1667, 0.1667, 0.1233], ["C", 0.3333, 0.5, 0.1233], ["C", 0.5, 0.8333, 0.1233], ["C", 0.5, 0.3333, 0.1233], ["C", 0.6667, 0.6667, 0.1233], ["C", 0.8333, 0.0, 0.1233], ["C", 0.6667, 0.1667, 0.1233], ["C", 0.8333, 0.5, 0.1233], ["C", 0.0, 0.8333, 0.1233], ["C", 0.0, 0.3333, 0.1233], ["Si", 0.1667, 0.6667, 0.1644], ["Si", 0.3333, 0.0, 0.1644], ["Si", 0.1667, 0.1667, 0.1644], ["Si", 0.3333, 0.5, 0.1644], ["Si", 0.5, 0.8333, 0.1644], ["Si", 0.5, 0.3333, 0.1644], ["Si", 0.6667, 0.6667, 0.1644], ["Si", 0.8333, 0.0, 0.1644], ["Si", 0.6667, 0.1667, 0.1644], ["Si", 0.8333, 0.5, 0.1644], ["Si", 0.0, 0.8333, 0.1644], ["Si", 0.0, 0.3333, 0.1644], ["C", 1.0, 0.5, 0.1779], ["C", 0.1667, 0.8333, 0.1779], ["C", 0.0, 0.0, 0.1779], ["C", 0.1667, 0.3333, 0.1779], ["C", 0.3333, 0.6667, 0.1779], ["C", 0.3333, 0.1667, 0.1779], ["C", 0.5, 0.5, 0.1779], ["C", 0.6667, 0.8333, 0.1779], ["C", 0.5, 1.0, 0.1779], ["C", 0.6667, 0.3333, 0.1779], ["C", 0.8333, 0.6667, 0.1779], ["C", 0.8333, 0.1667, 0.1779], ["Si", 1.0, 0.5, 0.2192], ["Si", 0.1667, 0.8333, 0.2192], ["Si", 0.0, 0.0, 0.2192], ["Si", 0.1667, 0.3333, 0.2192], ["Si", 0.3333, 0.6667, 0.2192], ["Si", 0.3333, 0.1667, 0.2192], ["Si", 0.5, 0.5, 0.2192], ["Si", 0.6667, 0.8333, 0.2192], ["Si", 0.5, 1.0, 0.2192], ["Si", 0.6667, 0.3333, 0.2192], ["Si", 0.8333, 0.6667, 0.2192], ["Si", 0.8333, 0.1667, 0.2192], ["C", 0.1667, 0.6667, 0.2329], ["C", 0.3333, 0.0, 0.2329], ["C", 0.1667, 0.1667, 0.2329], ["C", 0.3333, 0.5, 0.2329], ["C", 0.5, 0.8333, 0.2329], ["C", 0.5, 0.3333, 0.2329], ["C", 0.6667, 0.6667, 0.2329], ["C", 0.8333, 0.0, 0.2329], ["C", 0.6667, 0.1667, 0.2329], ["C", 0.8333, 0.5, 0.2329], ["C", 0.0, 0.8333, 0.2329], ["C", 0.0, 0.3333, 0.2329], ["H", 0.1667, 0.6667, 0.2562], ["H", 0.3333, 0.0, 0.2562], ["H", 0.1667, 0.1667, 0.2562], ["H", 0.3333, 0.5, 0.2562], ["H", 0.5, 0.8333, 0.2562], ["H", 0.5, 0.3333, 0.2562], ["H", 0.6667, 0.6667, 0.2562], ["H", 0.8333, 0.0, 0.2562], ["H", 0.6667, 0.1667, 0.2562], ["H", 0.8333, 0.5, 0.2562], ["H", 0.0, 0.8333, 0.2562], ["H", 0.0, 0.3333, 0.2562], ["O", 0.4643, 0.4414, 0.784], ["O", 0.1696, 0.3529, 0.9637], ["O", 0.8593, 0.6765, 0.6307], ["La", 0.3149, 0.8852, 0.8006], ["O", 0.5496, 0.7141, 0.6921], ["O", 0.5735, 0.836, 0.8924], ["O", 0.8913, 0.2952, 0.8451], ["La", 0.6186, 0.9317, 0.6635], ["O", 0.1537, 0.3224, 0.6329], ["Mg", 0.5397, 0.4675, 0.8623], ["O", 0.6051, 0.1594, 0.8999], ["O", 0.1997, 0.5862, 0.8402], ["Mg", 0.6958, 0.4007, 0.7164], ["La", 0.1826, 0.9864, 0.7303], ["O", 0.5334, 0.8577, 0.8216], ["O", 0.3464, 0.0077, 0.8473], ["O", 0.1975, 0.1141, 0.9102], ["O", 0.1651, 0.8425, 0.9621], ["O", 0.9757, 0.4876, 0.8984], ["O", 0.8312, 0.6608, 0.9625], ["O", 0.3416, 0.683, 0.6328], ["O", 0.9922, 0.9856, 0.6307], ["O", 0.8231, 0.1485, 0.6335], ["O", 0.7201, 0.3946, 0.7562], ["La", 0.386, 0.0605, 0.9323], ["Mg", 0.9857, 0.9689, 0.7901], ["O", 0.0065, 0.0167, 0.9645], ["O", 0.2683, 0.8492, 0.6958], ["O", 0.5174, 0.1328, 0.7989], ["O", 0.6726, 0.8312, 0.9621], ["O", 0.2894, 0.5728, 0.9004], ["La", 0.6276, 0.1621, 0.8496], ["La", 0.7858, 0.8686, 0.7269], ["O", 0.5037, 0.0058, 0.6318], ["O", 0.7912, 0.8041, 0.7786], ["O", 0.664, 0.3313, 0.6341], ["Mg", 0.1714, 0.1922, 0.9474], ["La", 0.7257, 0.5546, 0.7923], ["Mg", 0.6777, 0.9064, 0.7893], ["La", 0.5078, 0.6276, 0.9308], ["O", 0.8804, 0.9817, 0.9018], ["Mg", 0.9382, 0.2027, 0.8133], ["O", 0.2285, 0.8444, 0.9026], ["O", 0.0944, 0.3578, 0.79], ["La", 0.3704, 0.2324, 0.8089], ["O", 0.8062, 0.1176, 0.7795], ["O", 0.3554, 0.668, 0.964], ["O", 0.9647, 0.4885, 0.9645], ["La", 0.8896, 0.555, 0.8594], ["O", 0.3233, 0.1724, 0.9659], ["O", 0.5074, 0.9907, 0.9635], ["O", 0.1841, 0.0045, 0.7896], ["O", 0.8122, 0.5305, 0.6876], ["La", 0.1143, 0.389, 0.874], ["O", 0.4801, 0.4932, 0.6327], ["La", 0.6189, 0.1334, 0.7548], ["O", 0.0155, 0.0573, 0.749], ["Mg", 0.0842, 0.5299, 0.8023], ["La", 0.2904, 0.5074, 0.6629], ["O", 0.0941, 0.3975, 0.6982], ["O", 0.9526, 0.6022, 0.8104], ["O", 0.3702, 0.9525, 0.7511], ["O", 0.947, 0.7892, 0.8708], ["O", 0.0083, 0.5079, 0.6342], ["La", 0.3613, 0.7908, 0.872], ["La", 0.6772, 0.6146, 0.6602], ["La", 0.7165, 0.0326, 0.9303], ["O", 0.6189, 0.632, 0.8343], ["La", 0.9616, 0.8535, 0.9304], ["La", 0.8418, 0.3272, 0.6652], ["La", 0.1607, 0.6336, 0.9376], ["La", 0.7573, 0.8496, 0.8608], ["O", 0.6739, 0.8163, 0.6317], ["O", 0.1864, 0.8606, 0.6313], ["O", 0.6304, 0.2936, 0.966], ["La", 0.0194, 0.2679, 0.744], ["O", 0.9739, 0.8697, 0.6973], ["O", 0.5105, 0.4879, 0.9649], ["O", 0.6234, 0.2096, 0.6998], ["O", 0.6337, 0.3764, 0.84], ["O", 0.5854, 0.8759, 0.7503], ["La", 0.0492, 0.117, 0.6683], ["La", 0.1454, 0.0132, 0.8665], ["O", 0.3189, 0.1755, 0.6312], ["O", 0.2577, 0.6609, 0.7764], ["La", 0.4088, 0.106, 0.6651], ["O", 0.2607, 0.161, 0.6967], ["La", 0.3613, 0.7498, 0.7308], ["O", 0.8389, 0.1776, 0.965], ["O", 0.9584, 0.0384, 0.8285], ["La", 0.756, 0.4415, 0.9334], ["O", 0.8275, 0.0653, 0.6977], ["La", 0.3947, 0.5775, 0.8116], ["O", 0.6536, 0.5465, 0.8982], ["O", 0.33, 0.3664, 0.8471], ["La", 0.0514, 0.7254, 0.6667]]}, "definitions": "The barrier for holes is the channel's valence edge less the insulator's, and that for electrons is the insulator's conduction edge less the channel's. By our own rule, the glass's valence edge passes over one filled level for every 20 anions, which in oxides usually puts it 0.2 to 0.7 eV under the highest, and with nitrogen can put it further. Its conduction edge passes over up to as many empty levels that are spread over fewer than ten atoms.", "run_times": ["r²SCAN and HSE06 on the channel's crystal (8 atoms): 8 s on 16 vCPUs (Intel Xeon).", "melt, quench and vibrations of the glass with PET-MAD, 6 runs (96 atoms): 672 to 782 s each on 4 vCPUs (Intel Xeon).", "r²SCAN relaxation of the glass in the DFT code, 6 runs (96 atoms): 94 to 1,003 s each on 16 vCPUs (AMD EPYC).", "levels of the glass in the DFT code, once with HSE06 and twice with dielectric-dependent PBE0, 6 runs (96 atoms): 298 to 543 s each on 16 vCPUs (AMD EPYC, Intel Xeon).", "melt and quench of the insulator on the channel with PET-MAD, 10 runs (264 atoms): 1,046 to 1,795 s each on 16 vCPUs (AMD EPYC).", "r²SCAN relaxation of the stack in the DFT code, 10 runs (360 atoms): 270 to 713 s each on 16 vCPUs (AMD EPYC, Intel Xeon)."]}